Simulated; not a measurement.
{"formula": "Pd8AgSn2", "space_group": "Immm", "property": "electric field gradients and quadrupole couplings", "method": {"name": "r²SCAN", "program": "our DFT code", "known_error": "In our tests on 74 crystals, 83 quadrupole couplings of various elements lay typically 10% from the measured ones, and within 25% four times in five, though small ones can be far off."}, "notes": ["The gradients are for atoms at rest. Vzz is the tensor's principal value of largest size. A coupling is the size of eQVzz/h, for the isotope's tabulated quadrupole moment Q (Stone, IAEA, INDC(NDS)-0833, 2021). A site's number counts its element's sites in the structure's order.", "Spin–orbit coupling is left out, which can move the gradients at and beside Sn. In our tests it moved some heavy elements' by next to nothing, and Bi's in Bi₂Se₃ by over half."], "caution": "Some of these results are doubtful; see the notes after them.", "values": {"sites": {"Pd1": {"Vzz_1e21_V_per_m2": -1.81, "asymmetry": 0.38, "Vzz_axis": "along a", "isotope": "105Pd", "quadrupole_coupling_size_MHz": 28.9, "highest_NQR_line_MHz": 8.44}, "Pd2": {"Vzz_1e21_V_per_m2": -2.65, "asymmetry": 0.7, "Vzz_axis": "along b", "isotope": "105Pd", "quadrupole_coupling_size_MHz": 42.4, "highest_NQR_line_MHz": 11.8}, "Pd3": {"Vzz_1e21_V_per_m2": 4.65, "asymmetry": 0.51, "Vzz_axis": "at 60° to its shortest bond (to Sn)", "isotope": "105Pd", "quadrupole_coupling_size_MHz": 74.2, "highest_NQR_line_MHz": 21.3}, "Ag": {"Vzz_1e21_V_per_m2": 0.5, "asymmetry": 0.36}, "Sn": {"Vzz_1e21_V_per_m2": 2.12, "asymmetry": 0.3}}}, "structure": {"cell": {"a": 4.168, "b": 7.267, "c": 12.021}, "sites": [["Pd", "4g", 0, 0.2909, 0], ["Pd", "4i", 0, 0, 0.1529], ["Pd", "8l", 0, 0.2295, 0.3404], ["Ag", "2b", 0, 0.5, 0.5], ["Sn", "4j", 0.5, 0, 0.3146]], "relaxed_in": "r²SCAN", "starting_structure": "a calculated one from the Alexandria database"}, "ground_state": {"method": "r²SCAN", "program": "our DFT code", "energy_above_hull_meV_per_atom": 43, "magnetic_order": "none"}, "notes_on_the_results": {"notes": ["By Löwdin's projections, Pd1's d orbitals hold 9.42 electrons, and dxy + dx²−y² − (dxz + dyz)/2 − dz² is −0.09, with z along the axis of Vzz; Pd2's d orbitals hold 9.42 electrons, and dxy + dx²−y² − (dxz + dyz)/2 − dz² is −0.04, with z along the axis of Vzz; Pd3's d orbitals hold 9.40 electrons, and dxy + dx²−y² − (dxz + dyz)/2 − dz² is +0.02, with z along the axis of Vzz. These counts move charge from anions to cations, so they compare only between sites with like neighbours, and to about 0.03 electron. A positive imbalance makes Vzz more positive, but uneven p orbitals, which aren't counted, often outweigh it.", "The gradient at Pd1, Pd2 and Pd3 is what is left of large parts that cancel. In our repeats of gradients over 0.3 × 10²¹ V/m² that passed our other checks, our DFT code's and VASP's sizes differed by over a quarter at 3 of 36 sites of Pd and 12 of 55 of Pt.", "At Ag and Sn, a coarser mesh of k-points may change the gradient by up to a quarter, or by 0.04 × 10²¹ V/m² where it is small."]}, "run_times": {"this_property": ["Our DFT code, r²SCAN single point with electric field gradients (11 atoms, 1,080 k-points): 12 s on 16 vCPUs (AMD EPYC).", "Our DFT code, r²SCAN single point with electric field gradients (11 atoms, 480 k-points): 55 s on 4 vCPUs (Intel Xeon).", "Our DFT code, r²SCAN single point (11 atoms, 480 k-points): 76 s on 4 vCPUs (Intel Xeon).", "Together these used 12 vCPU-minutes."]}}